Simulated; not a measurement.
{"material": "amorphous SiO₂/largely crystalline HfO₂ with an oxide layer of 50% Li and 50% P", "family": "dipole layers between amorphous silica and largely crystalline hafnia", "design": {"dopant": "Li", "codopant": "P", "share": 50}, "added_cations_1e14_per_cm2": {"Li": 3.63, "P": 3.63}, "method": "Learned potentials made this structure. NEP89 quenched the two films, and PET-MAD relaxed them, and then, with every mass set to 25 u, melted the middle of the stack at 5000 K, held it at 3200 K for 4.5 ps, cooled it to 1400 K in 9 ps and then to 100 K, and relaxed it. r²SCAN at 500 eV (PAW, Γ point, dipole correction) then relaxed it for up to 12 steps, towards 0.12 eV/Å. Atoms tagged 0 stayed where the potentials put them, and those tagged 2 moved as one body. The undoped stacks' and crystalline oxides' values were calculated beforehand in the DFT code, with the same PAW files. A threshold shift is the vacuum step of a blank, which is the same stack with a layer of HfO₂, less this stack's. In trials with P alone, no chain of bonds joined the silica to the hafnia in 3 of 16 cells. The shift of such a cell is that of two separate faces with the oxide between them, and not of a bonded gate stack.", "check_against_measurements": "This method missed its check: for six elements, differences between mean shifts were 0.32 V off, where 0.25 was allowed and predicting no change gives 0.44. That supports a large change's direction, and not its size. The other quantities are unchecked. No measured shift was compared for Li. No measured shift was compared for P.", "limits": "There is no silicon channel, gate metal or fixed charge, and the layer was put at the interface by hand. The potentials have no explicit long-range electrostatics. PET-MAD's energies favour large dipoles more than r²SCAN's do, so it probably exaggerates differences between layers. The slab's free faces can set its gap. The melt's height is fixed by an assumed volume for each oxide, which the added thickness mostly repeats.", "note": "This is one small glass. Its step scatters from glass to glass by 0.6 to 1.2 V, depending on the layer, so only the mean of many is a prediction. A state's shares are as the DFT code divides it among the atoms, and another division would give other shares.", "zero_of_the_shifts": "The blank only adds HfO₂ to HfO₂, which should shift nothing, yet its vacuum step lies 0.26 ± 0.05 V from that of the stack with no layer, for an unknown cause. So the zero of these shifts is unsure by about that much, and those from the blank were mostly more negative than the measured ones.", "threshold_shift_of_all_cells_V": {"mean": -0.717, "standard_error": 0.1, "cells": 127, "mean_from_the_stack_with_no_layer": -0.445}, "r2SCAN": {"vacuum_step_hafnia_less_silica_eV": 0.011, "slab_gap_eV": 4.156, "highest_filled_state_shares": {"O": 0.95, "Si": 0.0, "Hf": 0.05, "Li": 0.0, "P": 0.0}, "lowest_empty_state_shares": {"O": 0.7, "Si": 0.25, "Hf": 0.0, "Li": 0.04, "P": 0.0}, "threshold_shift_V": -1.505, "largest_force_left_eV_per_angstrom": 0.07, "dopants": {"Li": {"effective_coordination_number": 2.64, "oxygen_bond_angstrom": 1.918, "share_of_its_oxygens_on_Si": 0.15, "share_of_its_oxygens_on_Hf": 0.62}, "P": {"effective_coordination_number": 3.84, "oxygen_bond_angstrom": 1.533, "share_of_its_oxygens_on_Si": 0.14, "share_of_its_oxygens_on_Hf": 0.5}}, "Si_O_Si_bridges": 46, "oxygens_on_one_Si": 4, "O_O_bonds": 0}, "HSE06_on_that_structure": {"vacuum_step_hafnia_less_silica_eV": -0.049, "slab_gap_eV": 5.128}, "structure_from_the_learned_potentials": {"cell_angstrom": [10.5, 10.5, 29.0], "elements": "O Si Si O O Si Si O O Si O O Si O O O O O Si O O O O O O O O O Si O O Si O O O Si Si O O O Si O O O Si O O Si O O Si Si Si O Si O O O O Si O O Si Si Si O Si Si O O O O Hf Hf O Hf Hf O O O Hf Hf O O O O O O O O O O Hf O O O Hf Hf Hf O O O O O O Hf O Hf O O O O O O O O O Hf Hf Hf O O O Hf O O O Hf O O Hf Hf Hf O O Hf O O Hf O O Hf O Hf O Li O O O O O P P O Li P O Li O O O O P Li", "tags": "10001011111010010011000010101010111011110000100001011100011010100010011012111211221212221212222112122111222112121122222121111112121121222211112211111111111111111111", "positions_angstrom": [[10.37, 0.046, 10.077], [2.773, 7.508, 6.153], [5.548, 6.995, 6.957], [3.584, 1.217, 7.898], [3.032, 0.436, 10.369], [3.217, 6.475, 8.663], [10.441, 4.852, 10.597], [2.938, 2.375, 12.089], [4.988, 9.768, 9.066], [5.193, 9.653, 12.967], [8.217, 2.546, 9.281], [2.497, 7.604, 7.752], [2.795, 0.779, 11.919], [8.548, 8.969, 5.995], [0.393, 4.509, 6.731], [10.261, 8.72, 12.031], [6.854, 7.806, 7.469], [10.115, 5.268, 9.094], [4.248, 0.62, 9.245], [4.878, 8.527, 11.76], [9.142, 8.653, 8.565], [6.147, 5.694, 6.195], [2.276, 0.732, 5.765], [8.913, 0.657, 7.532], [1.18, 3.796, 10.602], [10.33, 0.14, 5.388], [1.256, 0.4, 12.34], [8.212, 4.478, 7.439], [10.416, 10.298, 11.684], [4.796, 1.503, 5.615], [9.09, 4.193, 11.197], [2.027, 4.667, 6.685], [3.279, 6.744, 10.255], [9.067, 0.424, 12.33], [5.167, 1.918, 9.821], [0.05, 9.358, 8.986], [5.236, 3.523, 9.59], [3.873, 0.101, 12.927], [6.495, 10.348, 12.3], [2.22, 8.04, 12.068], [6.69, 4.342, 6.896], [7.545, 0.778, 5.272], [4.416, 7.71, 6.001], [2.776, 3.269, 6.275], [7.63, 0.68, 11.568], [5.593, 3.934, 8.038], [2.401, 5.958, 5.717], [9.656, 5.201, 7.547], [9.346, 6.672, 6.936], [7.419, 2.254, 11.764], [8.824, 0.057, 6.0], [2.641, 3.725, 11.297], [0.802, 7.708, 11.321], [0.867, 8.182, 9.774], [1.202, 10.078, 6.093], [2.55, 5.073, 8.173], [4.798, 6.534, 8.317], [2.425, 4.813, 12.51], [3.856, 4.082, 10.281], [6.364, 1.635, 6.028], [6.483, 4.207, 10.408], [6.475, 1.238, 7.611], [7.83, 3.352, 10.652], [3.366, 1.736, 6.382], [7.773, 1.135, 8.594], [0.888, 9.844, 7.683], [3.665, 7.464, 11.642], [8.456, 7.984, 7.261], [6.737, 3.186, 5.784], [3.986, 4.614, 14.544], [7.596, 0.2, 9.974], [1.851, 8.677, 5.499], [4.58, 3.145, 19.6], [4.534, 2.167, 23.303], [2.085, 7.592, 18.71], [8.002, 3.086, 19.611], [0.977, 8.855, 19.61], [2.783, 1.019, 23.727], [10.458, 0.999, 15.914], [9.352, 8.718, 15.018], [2.781, 10.085, 22.199], [6.287, 10.083, 22.198], [2.475, 1.321, 16.457], [4.534, 3.42, 21.721], [4.724, 6.891, 18.814], [6.286, 8.71, 23.668], [9.784, 8.71, 23.679], [8.045, 8.672, 21.716], [4.578, 9.743, 17.752], [2.782, 6.272, 23.728], [6.456, 9.736, 20.058], [4.534, 0.696, 21.912], [9.782, 4.83, 22.204], [8.034, 5.948, 21.908], [6.285, 1.018, 23.726], [0.945, 5.005, 18.424], [8.113, 8.609, 19.454], [4.534, 7.418, 23.3], [0.996, 3.367, 19.59], [1.026, 8.672, 21.716], [8.036, 3.422, 21.719], [2.813, 9.863, 20.074], [4.721, 1.738, 18.083], [8.012, 4.402, 18.05], [1.033, 0.699, 21.91], [2.781, 4.831, 22.206], [4.533, 5.945, 21.913], [9.872, 0.772, 18.09], [6.119, 6.682, 16.43], [6.286, 3.46, 23.674], [0.597, 2.46, 17.627], [8.036, 0.699, 21.907], [9.931, 7.424, 19.654], [9.624, 9.993, 19.9], [1.033, 3.421, 21.724], [2.78, 8.711, 23.667], [6.284, 6.27, 23.726], [8.036, 2.166, 23.301], [6.284, 4.832, 22.203], [6.162, 5.644, 18.134], [4.535, 8.67, 21.716], [2.673, 2.151, 19.504], [2.854, 4.6, 20.118], [5.536, 8.51, 16.36], [1.085, 8.039, 15.909], [9.85, 2.084, 19.677], [1.17, 10.363, 18.248], [8.036, 7.418, 23.299], [6.225, 4.516, 20.011], [9.78, 3.458, 23.677], [6.236, 0.47, 18.487], [3.059, 0.504, 18.306], [1.03, 7.419, 23.3], [9.652, 4.533, 20.132], [9.781, 6.266, 23.728], [9.784, 10.08, 22.201], [9.784, 1.015, 23.728], [1.032, 5.946, 21.912], [2.979, 5.883, 18.553], [7.635, 6.783, 18.953], [6.316, 1.979, 19.954], [9.531, 5.804, 18.522], [2.784, 3.461, 23.679], [1.033, 2.165, 23.306], [3.528, 8.063, 15.771], [6.206, 9.013, 10.008], [4.456, 4.403, 17.963], [9.754, 9.03, 17.482], [5.594, 9.184, 14.441], [2.48, 5.913, 16.553], [7.088, 9.268, 17.588], [2.347, 7.148, 15.706], [1.118, 2.018, 16.176], [9.617, 6.7, 16.638], [4.408, 8.518, 19.804], [3.275, 5.48, 13.609], [7.953, 1.447, 18.014], [9.607, 10.484, 14.556], [0.318, 6.181, 11.44], [2.206, 6.494, 14.25], [1.334, 3.159, 15.257], [4.217, 6.403, 12.781], [9.951, 8.13, 16.238], [3.184, 3.67, 15.914]]}, "structure_after_r2SCAN": {"cell_angstrom": [10.5, 10.5, 29.0], "elements": "O Si Si O O Si Si O O Si O O Si O O O O O Si O O O O O O O O O Si O O Si O O O Si Si O O O Si O O O Si O O Si O O Si Si Si O Si O O O O Si O O Si Si Si O Si Si O O O O Hf Hf O Hf Hf O O O Hf Hf O O O O O O O O O O Hf O O O Hf Hf Hf O O O O O O Hf O Hf O O O O O O O O O Hf Hf Hf O O O Hf O O O Hf O O Hf Hf Hf O O Hf O O Hf O O Hf O Hf O Li O O O O O P P O Li P O Li O O O O P Li", "tags": "10001011111010010011000010101010111011110000100001011100011010100010011012111211221212221212222112122111222112121122222121111112121121222211112211111111111111111111", "positions_angstrom": [[10.337, 0.037, 10.074], [2.773, 7.508, 6.153], [5.548, 6.995, 6.957], [3.584, 1.217, 7.898], [3.006, 0.4, 10.324], [3.217, 6.475, 8.663], [10.416, 4.815, 10.59], [2.902, 2.339, 12.029], [4.981, 9.739, 9.03], [5.114, 9.588, 12.95], [8.207, 2.538, 9.289], [2.497, 7.604, 7.752], [2.749, 0.744, 11.874], [8.548, 8.969, 5.995], [0.393, 4.509, 6.731], [10.223, 8.688, 12.012], [6.854, 7.806, 7.469], [10.115, 5.268, 9.094], [4.242, 0.589, 9.233], [4.853, 8.462, 11.728], [9.142, 8.653, 8.565], [6.147, 5.694, 6.195], [2.276, 0.732, 5.765], [8.913, 0.657, 7.532], [1.122, 3.722, 10.524], [10.33, 0.14, 5.388], [1.219, 0.375, 12.3], [8.212, 4.478, 7.439], [10.371, 10.27, 11.684], [4.796, 1.503, 5.615], [9.056, 4.18, 11.194], [2.027, 4.667, 6.685], [3.275, 6.689, 10.262], [8.998, 0.347, 12.323], [5.172, 1.874, 9.813], [0.05, 9.358, 8.986], [5.226, 3.478, 9.574], [3.827, 0.067, 12.867], [6.454, 10.293, 12.343], [2.186, 8.039, 12.037], [6.69, 4.342, 6.896], [7.545, 0.778, 5.272], [4.416, 7.71, 6.001], [2.776, 3.269, 6.275], [7.565, 0.632, 11.568], [5.593, 3.934, 8.038], [2.401, 5.958, 5.717], [9.656, 5.201, 7.547], [9.346, 6.672, 6.936], [7.389, 2.209, 11.766], [8.824, 0.057, 6.0], [2.595, 3.653, 11.191], [0.771, 7.683, 11.307], [0.856, 8.169, 9.761], [1.202, 10.078, 6.093], [2.55, 5.073, 8.173], [4.798, 6.534, 8.317], [2.401, 4.79, 12.33], [3.814, 4.012, 10.187], [6.364, 1.635, 6.028], [6.45, 4.168, 10.419], [6.475, 1.238, 7.611], [7.802, 3.322, 10.673], [3.366, 1.736, 6.382], [7.773, 1.135, 8.594], [0.888, 9.844, 7.683], [3.622, 7.419, 11.658], [8.456, 7.984, 7.261], [6.737, 3.186, 5.784], [3.668, 4.514, 14.532], [7.557, 0.189, 9.964], [1.851, 8.677, 5.499], [3.912, 2.873, 19.461], [3.862, 1.851, 23.16], [1.394, 7.327, 18.485], [7.361, 2.805, 19.45], [0.312, 8.57, 19.459], [2.11, 0.703, 23.584], [9.846, 0.734, 15.713], [8.78, 8.358, 14.773], [2.108, 9.768, 22.057], [5.614, 9.767, 22.055], [1.833, 0.886, 16.31], [3.861, 3.104, 21.578], [4.066, 6.612, 18.665], [5.613, 8.394, 23.525], [9.111, 8.393, 23.536], [7.372, 8.356, 21.573], [4.003, 9.473, 17.642], [2.109, 5.955, 23.585], [5.759, 9.44, 19.938], [3.861, 0.379, 21.769], [9.109, 4.513, 22.061], [7.361, 5.632, 21.765], [5.612, 0.702, 23.583], [0.302, 4.7, 18.258], [7.425, 8.291, 19.4], [3.861, 7.102, 23.157], [0.341, 3.062, 19.431], [0.353, 8.356, 21.573], [7.363, 3.106, 21.576], [2.177, 9.531, 19.927], [4.07, 1.458, 17.977], [7.359, 4.125, 17.888], [0.36, 0.383, 21.768], [2.108, 4.515, 22.063], [3.86, 5.629, 21.77], [9.213, 0.481, 17.885], [5.556, 6.433, 16.314], [5.612, 3.144, 23.531], [-0.009, 2.159, 17.451], [7.363, 0.382, 21.765], [9.27, 7.142, 19.469], [8.929, 9.682, 19.715], [0.36, 3.104, 21.581], [2.107, 8.395, 23.525], [5.611, 5.954, 23.584], [7.363, 1.849, 23.158], [5.611, 4.516, 22.06], [5.503, 5.352, 17.997], [3.862, 8.354, 21.573], [2.021, 1.858, 19.371], [2.193, 4.324, 19.967], [5.036, 8.269, 16.29], [0.546, 7.774, 15.628], [9.203, 1.794, 19.493], [0.504, 10.158, 18.218], [7.362, 7.102, 23.156], [5.559, 4.23, 19.852], [9.107, 3.141, 23.535], [5.608, 0.218, 18.394], [2.427, 0.203, 18.188], [0.358, 7.102, 23.158], [8.99, 4.247, 19.967], [9.108, 5.95, 23.585], [9.111, 9.764, 22.058], [9.111, 0.698, 23.586], [0.358, 5.63, 21.769], [2.311, 5.618, 18.41], [6.982, 6.481, 18.811], [5.666, 1.703, 19.837], [8.886, 5.522, 18.346], [2.111, 3.144, 23.536], [0.36, 1.849, 23.163], [3.023, 7.849, 15.683], [6.126, 8.921, 10.015], [3.772, 4.131, 17.802], [9.255, 8.788, 17.204], [5.342, 9.047, 14.424], [1.894, 5.679, 16.369], [6.55, 9.003, 17.524], [1.842, 6.941, 15.549], [0.548, 1.695, 16.027], [9.1, 6.42, 16.465], [3.788, 8.264, 19.663], [3.079, 5.417, 13.552], [7.299, 1.204, 17.873], [9.024, 10.154, 14.398], [0.303, 6.151, 11.416], [1.873, 6.328, 14.063], [0.849, 2.844, 15.135], [4.085, 6.398, 12.872], [9.408, 7.84, 16.014], [2.521, 3.701, 15.807]]}, "run_times": ["melt and quench of 2 cells with the learned potential PET-MAD, 64 runs (164 atoms): 2,331 to 5,961 s each on 4 vCPUs (AMD EPYC, Intel Xeon).", "r²SCAN relaxation, 128 runs (164 atoms): 110 to 1,378 s each on 16 vCPUs (AMD EPYC, Intel Xeon).", "HSE06 single point, 4 runs (164 atoms): 411 to 694 s each on 16 vCPUs (AMD EPYC, Intel Xeon)."]}